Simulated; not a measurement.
{"material": "amorphous Si₀.₉P₀.₁O₂.₀₅ on SiGe", "family": "amorphous insulators on silicon, germanium and other cubic channels", "design": {"channel": "SiGe", "host": "Si", "guest": "P", "share": 0.1, "nitrogen": 0}, "what": "one periodic stack of amorphous Si₀.₉P₀.₁O₂.₀₅ and SiGe(001), with two interfaces", "formula": "Ge44O104P4Si83", "method": "A stack is periodic, with two abrupt interfaces on SiGe(001), and has no native oxide, interlayer, hydrogen or fixed charge. The insulator has just enough extra anions to take the electrons of the faces' cut bonds. The channel is an unstrained, ordered cell of eight atoms, and not a random alloy. The insulator was melted and quenched between the faces by the learned potential PET-MAD, with every mass set to 25 u, under restraints that keep the channel whole, its back bonds free of anions, the anions apart and the film unpolarised. Then r²SCAN relaxed it for up to about eight steps at one k-point, with the channel's inner planes held, and lined up the two sides by the potentials at their atoms. The insulator's edges are medians over 6 cells of the glass alone, which PET-MAD quenched and r²SCAN relaxed. They are from PBE0 with 1/ε∞ of exact exchange, in one snapshot of PET-MAD's zero-point and 300 K vibrations. The channel's edges are HSE06's at r²SCAN's lattice, with the valence edge raised as spin–orbit coupling raises r²SCAN's. The code is our DFT code, but for the channel's lattice and spin–orbit shift and the glass's ε∞, which are VASP's.", "check_against_measurements": {"summary": "This method failed its check, against internal photoemission from one group on 12 channels and photoemission from seven groups on silicon. Between channels, a change in the insulator's conduction edge over the channel's valence edge was 0.68 eV off (root mean square), where 0.5 was allowed and predicting no change gives 0.70. A change of insulator was 0.69 eV off for electrons, against 0.64, and 0.87 for holes, against 0.92. Without silica, both were about twice as far off as predicting no change. Against internal photoemission, the conduction edges of insulators other than silica lay 0.5 eV too low on silicon, on average, and 0.5 eV too high on germanium. Barriers for holes were 0.7 eV too high on average, and Al₂O₃'s and HfO₂'s on silicon 0.9 to 2.3 eV too high. Nine of the alloy channels weren't compared, SiGe among them. The channel's gap, which the barrier for electrons subtracts, is unchecked, as are the density, the permittivity and the bonds.", "properties": {}}, "caveats": ["The potential feels no long-range field, and it sets where the ions near the interface end up, and so the interface's dipole. Melting eight pairs again in r²SCAN moved their mean barriers by up to 0.7 eV, and the standard errors leave that out.", "A stack has a gap if r²SCAN gives it over 0.3 eV at its one k-point. The others are averaged in, and the mean is unsound if they are the majority.", "By our own rule, a cell is partly crystallised if its cations' strongest Bragg peak is over half a perfect crystal's. Glassy ones have 0.15 to 0.4 of it, and some lie between.", "The hybrid's gaps of these glasses can miss those of real films by about 2 eV either way. Silica's is 9.9 eV against a measured 8.9 (Afanas'ev and Stesmans, 2000)."], "this_stack": {"electron_barrier_ev": 4.145, "hole_barrier_ev": 4.69, "r2scan_gap_at_one_k_point_ev": 0.195}, "mean_of_all_stacks": {"electron_barrier_ev": 3.314, "hole_barrier_ev": 5.525, "percent_with_a_gap": 70.0}, "partly_crystallised": false, "strongest_bragg_peak_of_the_cations": 0.312, "mean_atom_of_the_channel_faces": {"bonds_to_insulator_anions": 2.125, "bonds_to_insulator_cations": 0.0, "bonds_along_the_face": 0.0, "share_with_under_four_bonds": 0.0}, "largest_force_left_ev_angstrom": 0.067, "quench_ps": 13.8, "structure_from_learned_potential": {"lattice_angstrom": [[11.106, 0.0, 0.0], [0.0, 11.106, 0.0], [0.0, 0.0, 32.312]], "sites_fractional": [["Si", 0.0099, 0.9402, 0.4547], ["Ge", 0.2613, 0.2883, 0.4181], ["Si", 0.0211, 0.5384, 0.4289], ["Ge", 0.2626, 0.7141, 0.4241], ["Si", 0.508, 0.0274, 0.4323], ["Ge", 0.7416, 0.2183, 0.4312], ["Si", 0.4834, 0.4702, 0.4264], ["Ge", 0.7858, 0.7792, 0.432], ["Si", 0.1085, 0.3919, 0.3823], ["Ge", 0.3761, 0.128, 0.3856], ["Si", 0.1285, 0.8781, 0.394], ["Ge", 0.3911, 0.6062, 0.3787], ["Si", 0.6311, 0.3687, 0.3885], ["Ge", 0.9021, 0.1088, 0.3906], ["Si", 0.6152, 0.8736, 0.3932], ["Ge", 0.8858, 0.639, 0.3842], ["Si", 0.9986, 0.249, 0.3438], ["Ge", 0.2441, 0.0006, 0.3459], ["Si", 0.0127, 0.7605, 0.3439], ["Ge", 0.244, 0.5004, 0.3398], ["Si", 0.5066, 0.2507, 0.3438], ["Ge", 0.7479, 0.0012, 0.3475], ["Si", 0.5085, 0.7512, 0.3444], ["Ge", 0.7495, 0.5041, 0.3458], ["Si", 0.1223, 0.125, 0.3008], ["Ge", 0.3778, 0.375, 0.3008], ["Si", 0.1223, 0.625, 0.3008], ["Ge", 0.3778, 0.875, 0.3008], ["Si", 0.6223, 0.125, 0.3008], ["Ge", 0.8778, 0.375, 0.3008], ["Si", 0.6223, 0.625, 0.3008], ["Ge", 0.8778, 0.875, 0.3008], ["Si", 0.0027, 0.0, 0.2578], ["Ge", 0.2472, 0.25, 0.2578], ["Si", 0.0027, 0.5, 0.2578], ["Ge", 0.2472, 0.75, 0.2578], ["Si", 0.5027, 0.0, 0.2578], ["Ge", 0.7472, 0.25, 0.2578], ["Si", 0.5027, 0.5, 0.2578], ["Ge", 0.7472, 0.75, 0.2578], ["Si", 0.1223, 0.375, 0.2148], ["Ge", 0.3778, 0.125, 0.2148], ["Si", 0.1223, 0.875, 0.2148], ["Ge", 0.3778, 0.625, 0.2148], ["Si", 0.6223, 0.375, 0.2148], ["Ge", 0.8778, 0.125, 0.2148], ["Si", 0.6223, 0.875, 0.2148], ["Ge", 0.8778, 0.625, 0.2148], ["Si", 0.0027, 0.25, 0.1719], ["Ge", 0.2472, 0.0, 0.1719], ["Si", 0.0027, 0.75, 0.1719], ["Ge", 0.2472, 0.5, 0.1719], ["Si", 0.5027, 0.25, 0.1719], ["Ge", 0.7472, 0.0, 0.1719], ["Si", 0.5027, 0.75, 0.1719], ["Ge", 0.7472, 0.5, 0.1719], ["Si", 0.1223, 0.125, 0.1289], ["Ge", 0.3778, 0.375, 0.1289], ["Si", 0.1223, 0.625, 0.1289], ["Ge", 0.3778, 0.875, 0.1289], ["Si", 0.6223, 0.125, 0.1289], ["Ge", 0.8778, 0.375, 0.1289], ["Si", 0.6223, 0.625, 0.1289], ["Ge", 0.8778, 0.875, 0.1289], ["Si", 0.011, 0.001, 0.0853], ["Ge", 0.2514, 0.2399, 0.0843], ["Si", 0.9978, 0.5073, 0.0869], ["Ge", 0.2487, 0.7479, 0.086], ["Si", 0.5028, 0.0034, 0.0841], ["Ge", 0.746, 0.249, 0.0833], ["Si", 0.5036, 0.5015, 0.0847], ["Ge", 0.7591, 0.7414, 0.0868], ["Si", 0.1149, 0.3741, 0.0502], ["Ge", 0.385, 0.1239, 0.034], ["Si", 0.136, 0.8765, 0.0421], ["Ge", 0.3817, 0.6333, 0.042], ["Si", 0.6256, 0.3835, 0.0392], ["Ge", 0.8962, 0.1355, 0.0433], ["Si", 0.6387, 0.8762, 0.0489], ["Ge", 0.8882, 0.629, 0.0378], ["Si", 0.9824, 0.2947, 0.0004], ["Ge", 0.2665, 0.9746, 0.9875], ["Si", 0.9944, 0.7854, 0.9981], ["Ge", 0.2409, 0.491, 0.0078], ["Si", 0.4681, 0.3001, 0.9972], ["Ge", 0.7833, 0.9858, 0.006], ["Si", 0.5491, 0.731, 0.0075], ["Ge", 0.7567, 0.504, 0.9919], ["O", 0.7565, 0.564, 0.6945], ["O", 0.7957, 0.5654, 0.8541], ["O", 0.7849, 0.5037, 0.6142], ["Si", 0.9185, 0.075, 0.5907], ["O", 0.998, 0.3418, 0.6767], ["P", 0.1127, 0.3536, 0.5587], ["O", 0.8034, 0.7309, 0.637], ["Si", 0.1114, 0.5957, 0.5456], ["O", 0.1864, 0.4738, 0.6628], ["O", 0.1546, 0.5902, 0.5933], ["Si", 0.3816, 0.9388, 0.7283], ["O", 0.3742, 0.3829, 0.4423], ["Si", 0.0521, 0.475, 0.6827], ["O", 0.804, 0.7134, 0.4817], ["O", 0.9687, 0.5723, 0.6587], ["O", 0.7659, 0.538, 0.5312], ["O", 0.7619, 0.7441, 0.9018], ["Si", 0.5534, 0.8042, 0.5612], ["O", 0.5128, 0.286, 0.9496], ["O", 0.8908, 0.019, 0.8035], ["O", 0.5442, 0.5021, 0.7208], ["O", 0.9618, 0.5981, 0.9101], ["O", 0.8865, 0.876, 0.9843], ["O", 0.4011, 0.699, 0.9151], ["Si", 0.7919, 0.0834, 0.9178], ["Si", 0.3362, 0.5874, 0.8923], ["P", 0.671, 0.2579, 0.8587], ["Si", 0.4508, 0.8335, 0.9269], ["Si", 0.0619, 0.5036, 0.7799], ["Si", 0.7654, 0.2067, 0.7271], ["O", 0.5511, 0.8766, 0.8935], ["O", 0.5418, 0.5489, 0.4641], ["Si", 0.7586, 0.8654, 0.6253], ["O", 0.6982, 0.9229, 0.6669], ["O", 0.6625, 0.1063, 0.7203], ["O", 0.1368, 0.4602, 0.5269], ["O", 0.2763, 0.8989, 0.4931], ["Si", 0.9779, 0.2009, 0.6694], ["Si", 0.9305, 0.1547, 0.7941], ["O", 0.6686, 0.8597, 0.5848], ["O", 0.1969, 0.687, 0.5211], ["O", 0.3378, 0.9218, 0.9398], ["O", 0.3136, 0.0038, 0.8555], ["O", 0.1489, 0.8934, 0.6738], ["O", 0.1039, 0.1285, 0.6734], ["O", 0.7612, 0.9723, 0.8892], ["O", 0.2372, 0.2015, 0.8235], ["O", 0.5829, 0.4722, 0.5777], ["O", 0.1472, 0.3942, 0.7951], ["O", 0.9374, 0.5176, 0.4699], ["Si", 0.0741, 0.7723, 0.7879], ["Si", 0.0711, 0.1265, 0.9355], ["O", 0.1655, 0.856, 0.8152], ["P", 0.4656, 0.6837, 0.8258], ["Si", 0.8167, 0.236, 0.5237], ["Si", 0.727, 0.4589, 0.5712], ["O", 0.1589, 0.1413, 0.8966], ["O", 0.5738, 0.3497, 0.876], ["O", 0.1278, 0.027, 0.9663], ["O", 0.7195, 0.8543, 0.8264], ["P", 0.1848, 0.773, 0.6997], ["O", 0.7274, 0.0661, 0.9626], ["Si", 0.69, 0.8497, 0.8764], ["Si", 0.1946, 0.018, 0.5775], ["O", 0.0565, 0.176, 0.7666], ["Si", 0.3002, 0.9121, 0.8173], ["O", 0.3464, 0.3787, 0.9913], ["O", 0.4128, 0.5688, 0.5329], ["O", 0.4863, 0.6513, 0.779], ["O", 0.8159, 0.221, 0.7736], ["O", 0.2194, 0.3609, 0.5904], ["Si", 0.6634, 0.9609, 0.7144], ["Si", 0.2349, 0.4888, 0.6169], ["O", 0.3216, 0.0406, 0.6986], ["O", 0.7212, 0.2269, 0.486], ["O", 0.7563, 0.901, 0.7477], ["O", 0.8701, 0.9156, 0.4428], ["O", 0.1391, 0.5178, 0.9656], ["O", 0.3784, 0.2192, 0.8882], ["Si", 0.8209, 0.8935, 0.7934], ["O", 0.0354, 0.0624, 0.4812], ["Si", 0.1697, 0.8278, 0.5171], ["Si", 0.4332, 0.5584, 0.745], ["O", 0.1674, 0.8792, 0.5637], ["O", 0.4571, 0.9104, 0.5519], ["Si", 0.0903, 0.616, 0.9323], ["O", 0.6281, 0.6194, 0.9946], ["Si", 0.8267, 0.5929, 0.651], ["O", 0.8803, 0.1547, 0.7025], ["O", 0.1421, 0.6136, 0.4399], ["O", 0.5661, 0.7394, 0.5152], ["Si", 0.4705, 0.6441, 0.4943], ["Si", 0.2744, 0.1402, 0.8668], ["Si", 0.3771, 0.9794, 0.5174], ["O", 0.3697, 0.5918, 0.8422], ["O", 0.5246, 0.9213, 0.7229], ["O", 0.0636, 0.252, 0.9611], ["O", 0.4626, 0.0279, 0.4804], ["O", 0.3819, 0.4558, 0.9073], ["O", 0.6216, 0.1637, 0.8321], ["O", 0.9317, 0.4665, 0.7977], ["O", 0.3993, 0.8059, 0.8257], ["O", 0.5783, 0.6813, 0.8491], ["O", 0.3434, 0.9742, 0.7749], ["Si", 0.2065, 0.0275, 0.6681], ["Si", 0.0656, 0.2019, 0.4907], ["O", 0.8739, 0.3786, 0.9868], ["O", 0.0506, 0.839, 0.4885], ["Si", 0.7991, 0.4725, 0.8164], ["O", 0.9099, 0.1759, 0.6261], ["O", 0.7154, 0.3379, 0.7137], ["O", 0.9368, 0.092, 0.9215], ["O", 0.7579, 0.3228, 0.5582], ["Si", 0.6892, 0.476, 0.727], ["O", 0.9736, 0.6377, 0.5388], ["O", 0.9318, 0.7965, 0.7945], ["O", 0.6209, 0.1141, 0.4258], ["O", 0.5052, 0.6996, 0.5921], ["O", 0.1574, 0.2413, 0.4558], ["O", 0.7145, 0.5003, 0.7759], ["O", 0.7614, 0.3455, 0.8379], ["O", 0.0752, 0.7425, 0.9582], ["O", 0.1017, 0.6328, 0.7983], ["O", 0.3743, 0.712, 0.4652], ["O", 0.103, 0.8029, 0.7399], ["Si", 0.8156, 0.6077, 0.9017], ["O", 0.9939, 0.365, 0.5781], ["O", 0.293, 0.0711, 0.544], ["O", 0.1935, 0.6125, 0.8962], ["O", 0.8455, 0.1123, 0.549], ["O", 0.2588, 0.0333, 0.6215], ["O", 0.3211, 0.808, 0.7165], ["Si", 0.1153, 0.2558, 0.8051], ["Si", 0.47, 0.5622, 0.5795], ["O", 0.0514, 0.5109, 0.7305], ["O", 0.1401, 0.2396, 0.5329], ["O", 0.741, 0.2104, 0.8979], ["O", 0.376, 0.5178, 0.6142], ["O", 0.8694, 0.948, 0.6088], ["O", 0.7539, 0.5231, 0.9365], ["O", 0.06, 0.0706, 0.5789], ["Si", 0.4569, 0.3296, 0.9056], ["O", 0.9922, 0.2284, 0.8333], ["Si", 0.8699, 0.6031, 0.505], ["O", 0.9392, 0.2719, 0.497], ["O", 0.5208, 0.8222, 0.9703], ["O", 0.3008, 0.5325, 0.7395]]}, "structure_after_r2scan": {"lattice_angstrom": [[11.106, 0.0, 0.0], [0.0, 11.106, 0.0], [0.0, 0.0, 32.312]], "sites_fractional": [["Si", 0.0124, 0.9311, 0.4553], ["Ge", 0.2565, 0.2837, 0.4209], ["Si", 0.0148, 0.5327, 0.4288], ["Ge", 0.2579, 0.7034, 0.4249], ["Si", 0.5042, 0.0225, 0.4326], ["Ge", 0.7294, 0.2208, 0.4328], ["Si", 0.4797, 0.4654, 0.4266], ["Ge", 0.7839, 0.7764, 0.4325], ["Si", 0.1074, 0.3864, 0.3841], ["Ge", 0.3709, 0.1255, 0.3872], ["Si", 0.1286, 0.8719, 0.394], ["Ge", 0.3891, 0.6028, 0.3783], ["Si", 0.6267, 0.3678, 0.3871], ["Ge", 0.8813, 0.1207, 0.3882], ["Si", 0.6115, 0.8683, 0.3945], ["Ge", 0.8819, 0.6368, 0.3847], ["Si", 0.9993, 0.2471, 0.344], ["Ge", 0.2431, 0.9974, 0.3458], ["Si", 0.0101, 0.757, 0.3443], ["Ge", 0.24, 0.496, 0.3404], ["Si", 0.5021, 0.2466, 0.3442], ["Ge", 0.7424, 0.9949, 0.3477], ["Si", 0.5065, 0.7489, 0.3442], ["Ge", 0.7488, 0.5019, 0.3453], ["Si", 0.1223, 0.125, 0.3008], ["Ge", 0.3778, 0.375, 0.3008], ["Si", 0.1223, 0.625, 0.3008], ["Ge", 0.3778, 0.875, 0.3008], ["Si", 0.6223, 0.125, 0.3008], ["Ge", 0.8778, 0.375, 0.3008], ["Si", 0.6223, 0.625, 0.3008], ["Ge", 0.8778, 0.875, 0.3008], ["Si", 0.0027, 0.0, 0.2578], ["Ge", 0.2472, 0.25, 0.2578], ["Si", 0.0027, 0.5, 0.2578], ["Ge", 0.2472, 0.75, 0.2578], ["Si", 0.5027, 0.0, 0.2578], ["Ge", 0.7472, 0.25, 0.2578], ["Si", 0.5027, 0.5, 0.2578], ["Ge", 0.7472, 0.75, 0.2578], ["Si", 0.1223, 0.375, 0.2148], ["Ge", 0.3778, 0.125, 0.2148], ["Si", 0.1223, 0.875, 0.2148], ["Ge", 0.3778, 0.625, 0.2148], ["Si", 0.6223, 0.375, 0.2148], ["Ge", 0.8778, 0.125, 0.2148], ["Si", 0.6223, 0.875, 0.2148], ["Ge", 0.8778, 0.625, 0.2148], ["Si", 0.0027, 0.25, 0.1719], ["Ge", 0.2472, 0.0, 0.1719], ["Si", 0.0027, 0.75, 0.1719], ["Ge", 0.2472, 0.5, 0.1719], ["Si", 0.5027, 0.25, 0.1719], ["Ge", 0.7472, 0.0, 0.1719], ["Si", 0.5027, 0.75, 0.1719], ["Ge", 0.7472, 0.5, 0.1719], ["Si", 0.1223, 0.125, 0.1289], ["Ge", 0.3778, 0.375, 0.1289], ["Si", 0.1223, 0.625, 0.1289], ["Ge", 0.3778, 0.875, 0.1289], ["Si", 0.6223, 0.125, 0.1289], ["Ge", 0.8778, 0.375, 0.1289], ["Si", 0.6223, 0.625, 0.1289], ["Ge", 0.8778, 0.875, 0.1289], ["Si", 0.0091, 0.0023, 0.0855], ["Ge", 0.2511, 0.2382, 0.0849], ["Si", 0.9975, 0.5061, 0.0876], ["Ge", 0.2467, 0.7485, 0.087], ["Si", 0.4998, 0.0051, 0.0847], ["Ge", 0.7448, 0.2479, 0.084], ["Si", 0.5013, 0.5013, 0.0846], ["Ge", 0.7568, 0.7423, 0.087], ["Si", 0.1113, 0.369, 0.0515], ["Ge", 0.3796, 0.1207, 0.0338], ["Si", 0.1286, 0.8716, 0.0431], ["Ge", 0.3743, 0.6326, 0.042], ["Si", 0.62, 0.3768, 0.0399], ["Ge", 0.8903, 0.1316, 0.0427], ["Si", 0.6307, 0.8756, 0.0497], ["Ge", 0.8846, 0.6248, 0.0386], ["Si", 0.9808, 0.2904, 0.0016], ["Ge", 0.2586, 0.968, 0.9898], ["Si", 0.9861, 0.7817, 0.9996], ["Ge", 0.2337, 0.4884, 0.0101], ["Si", 0.4604, 0.296, 0.9986], ["Ge", 0.7738, 0.9808, 0.0071], ["Si", 0.5438, 0.7269, 0.0096], ["Ge", 0.7533, 0.4948, 0.9959], ["O", 0.7423, 0.5533, 0.6953], ["O", 0.7754, 0.5453, 0.8583], ["O", 0.774, 0.498, 0.6148], ["Si", 0.9065, 0.0593, 0.5884], ["O", 0.9835, 0.3341, 0.6744], ["P", 0.0983, 0.3455, 0.561], ["O", 0.7902, 0.7235, 0.6393], ["Si", 0.1047, 0.5833, 0.5457], ["O", 0.1726, 0.469, 0.6643], ["O", 0.1478, 0.5811, 0.5934], ["Si", 0.3643, 0.9275, 0.7278], ["O", 0.3718, 0.3789, 0.4429], ["Si", 0.0371, 0.4662, 0.683], ["O", 0.8004, 0.709, 0.4823], ["O", 0.9555, 0.5663, 0.6599], ["O", 0.7593, 0.5299, 0.5313], ["O", 0.7479, 0.7336, 0.9025], ["Si", 0.5392, 0.793, 0.5624], ["O", 0.5001, 0.2782, 0.9504], ["O", 0.8775, 0.0042, 0.8039], ["O", 0.5296, 0.4918, 0.7216], ["O", 0.9448, 0.5868, 0.9137], ["O", 0.8773, 0.8709, 0.9858], ["O", 0.3846, 0.6897, 0.915], ["Si", 0.7799, 0.0767, 0.9194], ["Si", 0.3186, 0.577, 0.893], ["P", 0.6548, 0.2431, 0.8589], ["Si", 0.4441, 0.8197, 0.9275], ["Si", 0.044, 0.4913, 0.7805], ["Si", 0.75, 0.1961, 0.726], ["O", 0.5394, 0.8645, 0.8923], ["O", 0.5392, 0.5395, 0.465], ["Si", 0.7429, 0.8558, 0.6269], ["O", 0.6809, 0.9133, 0.668], ["O", 0.6463, 0.0955, 0.7211], ["O", 0.1314, 0.4465, 0.5281], ["O", 0.2729, 0.8852, 0.4926], ["Si", 0.9647, 0.1932, 0.6674], ["Si", 0.9187, 0.1387, 0.7936], ["O", 0.6537, 0.846, 0.5867], ["O", 0.1907, 0.6724, 0.5205], ["O", 0.3378, 0.9107, 0.9442], ["O", 0.2962, 0.9927, 0.8555], ["O", 0.1335, 0.8867, 0.6724], ["O", 0.0887, 0.121, 0.676], ["O", 0.7533, 0.9637, 0.8908], ["O", 0.2242, 0.1929, 0.8242], ["O", 0.575, 0.4656, 0.5785], ["O", 0.1286, 0.381, 0.7949], ["O", 0.93, 0.5098, 0.4697], ["Si", 0.0594, 0.7607, 0.7864], ["Si", 0.0613, 0.1184, 0.937], ["O", 0.1487, 0.8437, 0.8148], ["P", 0.4432, 0.6698, 0.8251], ["Si", 0.8079, 0.2306, 0.5245], ["Si", 0.719, 0.4523, 0.5716], ["O", 0.1411, 0.1302, 0.8961], ["O", 0.5572, 0.3345, 0.8758], ["O", 0.1216, 0.0172, 0.9663], ["O", 0.7082, 0.8419, 0.8279], ["P", 0.1675, 0.7648, 0.6978], ["O", 0.7132, 0.0589, 0.9636], ["Si", 0.6808, 0.8428, 0.8778], ["Si", 0.1839, 0.0046, 0.5762], ["O", 0.0462, 0.1578, 0.7668], ["Si", 0.2834, 0.9004, 0.8174], ["O", 0.3425, 0.3801, 0.9932], ["O", 0.4039, 0.5528, 0.5332], ["O", 0.4537, 0.64, 0.7777], ["O", 0.8073, 0.2047, 0.7715], ["O", 0.2013, 0.3492, 0.5939], ["Si", 0.6459, 0.9504, 0.7154], ["Si", 0.2231, 0.4791, 0.6186], ["O", 0.3072, 0.0304, 0.6979], ["O", 0.7109, 0.2328, 0.4869], ["O", 0.7381, 0.8893, 0.7486], ["O", 0.8729, 0.9108, 0.4423], ["O", 0.1262, 0.5122, 0.9689], ["O", 0.3612, 0.2071, 0.8905], ["Si", 0.8061, 0.8799, 0.7936], ["O", 0.039, 0.0594, 0.4775], ["Si", 0.1687, 0.814, 0.518], ["Si", 0.4127, 0.5399, 0.7445], ["O", 0.1775, 0.8611, 0.5651], ["O", 0.449, 0.9036, 0.5521], ["Si", 0.0749, 0.6068, 0.9348], ["O", 0.6265, 0.6125, 0.0059], ["Si", 0.8137, 0.5852, 0.6523], ["O", 0.8583, 0.1484, 0.6972], ["O", 0.1358, 0.607, 0.441], ["O", 0.5559, 0.7266, 0.5171], ["Si", 0.4634, 0.6301, 0.4955], ["Si", 0.2587, 0.1296, 0.8675], ["Si", 0.3695, 0.9702, 0.5171], ["O", 0.3448, 0.582, 0.8425], ["O", 0.5074, 0.91, 0.7235], ["O", 0.0625, 0.2437, 0.963], ["O", 0.4554, 0.0213, 0.4805], ["O", 0.368, 0.4457, 0.9075], ["O", 0.6062, 0.1443, 0.8342], ["O", 0.9162, 0.4601, 0.8014], ["O", 0.3825, 0.7952, 0.8265], ["O", 0.5585, 0.6601, 0.8463], ["O", 0.3241, 0.9608, 0.7744], ["Si", 0.1905, 0.0214, 0.668], ["Si", 0.061, 0.1964, 0.4923], ["O", 0.8728, 0.3736, 0.987], ["O", 0.0467, 0.8345, 0.4913], ["Si", 0.7813, 0.4613, 0.8183], ["O", 0.9139, 0.1656, 0.6217], ["O", 0.6985, 0.3284, 0.7152], ["O", 0.9237, 0.0882, 0.9258], ["O", 0.75, 0.3151, 0.5598], ["Si", 0.6743, 0.467, 0.7281], ["O", 0.9679, 0.6275, 0.5386], ["O", 0.9164, 0.7823, 0.7929], ["O", 0.6209, 0.1053, 0.4288], ["O", 0.4848, 0.6896, 0.5927], ["O", 0.1612, 0.2513, 0.463], ["O", 0.7009, 0.4932, 0.7769], ["O", 0.7405, 0.3294, 0.8352], ["O", 0.0627, 0.7358, 0.9593], ["O", 0.0895, 0.6215, 0.7964], ["O", 0.3668, 0.6961, 0.4663], ["O", 0.0882, 0.7949, 0.7385], ["Si", 0.7991, 0.5962, 0.9046], ["O", 0.9783, 0.3673, 0.5781], ["O", 0.2808, 0.0606, 0.5425], ["O", 0.1759, 0.6, 0.8983], ["O", 0.8307, 0.1023, 0.5478], ["O", 0.2377, 0.0348, 0.6208], ["O", 0.3036, 0.798, 0.7144], ["Si", 0.1012, 0.2421, 0.8049], ["Si", 0.458, 0.5499, 0.5802], ["O", 0.0276, 0.4945, 0.7313], ["O", 0.1208, 0.2252, 0.5382], ["O", 0.7294, 0.2018, 0.8979], ["O", 0.3656, 0.5009, 0.6149], ["O", 0.8512, 0.9402, 0.6099], ["O", 0.7353, 0.5198, 0.9411], ["O", 0.0428, 0.036, 0.5729], ["Si", 0.4417, 0.3185, 0.9065], ["O", 0.9773, 0.2149, 0.8326], ["Si", 0.8632, 0.5954, 0.5049], ["O", 0.9311, 0.2609, 0.4974], ["O", 0.5285, 0.7973, 0.9668], ["O", 0.2834, 0.5026, 0.7386]]}, "definitions": "The barrier for holes is the channel's valence edge less the insulator's, and that for electrons is the insulator's conduction edge less the channel's. By our own rule, the glass's valence edge passes over one filled level for every 20 anions, which in oxides usually puts it 0.2 to 0.7 eV under the highest, and with nitrogen can put it further. Its conduction edge passes over up to as many empty levels that are spread over fewer than ten atoms.", "run_times": ["r²SCAN and HSE06 on the channel's crystal in our DFT code (8 atoms): 40 s on 16 vCPUs (AMD EPYC).", "melt, quench and vibrations of the glass with PET-MAD, 6 runs (116 atoms): 1,612 to 3,331 s each on 4 vCPUs (AMD EPYC, Intel Xeon).", "r²SCAN relaxation of the glass in our DFT code, 6 runs (116 atoms): 200 to 483 s each on 16 vCPUs (AMD EPYC).", "levels of the glass in our DFT code, once with HSE06 and twice with dielectric-dependent PBE0, 6 runs (116 atoms): 255 to 432 s each on 16 vCPUs (AMD EPYC, Intel Xeon).", "melt and quench of the insulator on the channel with PET-MAD, 10 runs (235 atoms): 548 to 1,194 s each on 16 vCPUs (AMD EPYC, Intel Xeon).", "r²SCAN relaxation of the stack in our DFT code, 10 runs (235 atoms): 159 to 817 s each on 16 vCPUs (AMD EPYC, Intel Xeon)."]}